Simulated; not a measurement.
{"formula": "Ca5P8", "space_group": "C2/m", "property": "point defect", "of": {"defect": "As on P's site", "site": ["P", "4i", 0.2784, 0, 0.7422]}, "method": {"name": "r²SCAN supercell at one k-point, searched from several starting structures in PBEsol, corrected for its size, and set against HSE06's band edges", "program": "VASP 6.6.1, with our DFT code for the band edges and the permittivity, and pydefect 0.10.1 for the correction", "known_error": "This sort of defect wasn't checked systematically, but donors' levels deeper than 0.1 eV were 0.4 eV from measured ones on average, and anion vacancies' 0.6 eV; formation energies were 0.5 eV off for Schottky and Frenkel pairs, nearly all in halides, and a like calculation of neutral oxygen vacancies was 0.8 eV off."}, "notes": ["The remaining notes are on the crystal's structure and ground state.", "The gap in r²SCAN is typically 20 to 30% too narrow, by our tests."], "caution": "Some of these results are doubtful; see the notes after them.", "values": {"host_band_gap_eV": 1.88, "stable_charges": [0], "transition_levels": [], "formation_energy_with_fermi_level_at_valence_band_top_eV": {"+1": 0.28, "0": -0.02}, "formation_energy_with_fermi_level_in_mid_gap_eV": -0.02, "growth_for_these_energies": {"favours_the_defect": "most", "chemical_potentials_from_elements_at_0_K_eV": {"As": -0.06, "P": -0.19}, "in_equilibrium_with": ["solid CaAs₃ from the Materials Project", "solid CaAs from the Materials Project"]}}, "structure": {"cell": {"a": 6.911, "b": 11.901, "c": 7.487, "beta": 108.2}, "sites": [["Ca", "2a", 0, 0, 0], ["Ca", "4g", 0, 0.325, 0], ["Ca", "4h", 0, 0.1654, 0.5], ["P", "4i", 0.2784, 0, 0.7422], ["P", "4i", 0.4475, 0, 0.3366], ["P", "8j", 0.2315, 0.3476, 0.7401]], "relaxed_in": "r²SCAN", "starting_structure": "a calculated one from the Materials Project"}, "ground_state": {"method": "r²SCAN", "program": "our DFT code", "energy_above_hull_meV_per_atom": 0, "magnetic_order": "none"}, "notes_on_the_results": {"notes": ["Charges from +2 to −2 were calculated, in a supercell of 52 atoms whose images lie 10.9 Å apart. There, at one mean-value k-point, away from Γ, VASP relaxed 14 defect structures with PBEsol, and then, with r²SCAN, the best at each charge that the defect held. A relaxation stops, often at its first step in the second functional, once it is predicted to gain under 4 meV more in the first or 8 meV in the second, and that gain is counted. One that runs out of steps may have up to 50 meV left. The size correction (after Kumagai and Oba) uses a static permittivity of 13.9 to 18.7 by axis. Of three sites it is on the one that is lowest at a charge of 0, by 0.01 and 0.39 eV in PBEsol. Its other charges were started only there, and on another site its levels may differ.", "Aligned by the mean electrostatic potential, HSE06's valence-band top lies 0.32 eV below r²SCAN's, and its conduction-band bottom 0.15 eV above r²SCAN's, whose gap is 1.41 eV with the supercell's settings. Unless it is said below, a deep level stays put while those edges move, so its depth changes by that edge's shift.", "The defect is neutral at every Fermi level, with no level in the gap. No positive state was found to be stable in the gap (though the crossing (+1/0) lies only 0.29 eV inside the valence band).", "At a charge of 0, it has 1 P at 2.27 Å, where P had 1 P at 2.15 Å.", "When neutral it costs about nothing, so it mixes freely with the host.", "At a charge of +1, where it isn't stable, the last carriers may be the band's own, which only so small a cell holds near the defect. An electron that might trap itself beside it wasn't sought. Only the nearest neighbours are listed, so longer bonds may be left out."]}, "run_times": {"this_property": ["Our DFT code, r²SCAN single point (13 atoms, 32 k-points): 10 s on 4 vCPUs (AMD EPYC).", "Our DFT code, HSE06 single point with band energies (13 atoms, 63 k-points, bands at 5 k-points): 3.4 min on 16 vCPUs (AMD EPYC).", "Our DFT code, r²SCAN single point with band energies (13 atoms, 63 k-points, bands at 4 k-points): 10 s on 4 vCPUs (AMD EPYC).", "Our DFT code, r²SCAN DFPT Γ-point phonons, permittivity and Born charges with their ground state (13 atoms, 84 k-points, further k-points of its own for the field's response): 61 s on 16 vCPUs (AMD EPYC).", "pydefect, finite-size charge corrections, 31 runs: 2 to 3 s each on 4 vCPUs, summing to 69 s.", "Its runs, timed or not, include those on the perfect crystal, and any on an element, but not those behind its hull of competing phases."]}}